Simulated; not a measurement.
{"formula": "Fe5Si3", "space_group": "P6_3/mcm", "property": "altermagnetism and spin splitting", "method": {"name": "r²SCAN", "program": "dft", "known_error": "Its classing of a given order agreed with a second analysis for all 137 antiferromagnets in our tests, so it is as sure as the calculated order and structure."}, "notes": ["The remaining notes are on the crystal's structure and ground state.", "r²SCAN puts the magnetic metals Cr, Fe and Co too low in energy beside many of their compounds, so one that has been made can seem unstable, most of all where that element is among its competing phases.", "r²SCAN can give a metal moments that are too large, or that the real one lacks, and can choose the wrong order."], "caution": "The crystal's structure or ground state is in some doubt; see the notes after the results.", "structure": {"cell": {"a": 6.72, "c": 4.67}, "sites": [["Fe", "4d", "1/3", "2/3", 0], ["Fe", "6g", 0.2345, 0, 0.25], ["Si", "6g", 0.6012, 0, 0.25]], "relaxed_in": "r²SCAN", "starting_structure": "a measured one from the Crystallography Open Database"}, "values": {"is_altermagnet": false, "largest_spin_moment_within_a_sphere_μB": 2.45, "best_other_order_less_best_altermagnet_meV_per_magnetic_atom": -225}, "measured": ["Measured: ordered moment 1.05 μB (D8_8 (Mn5Si3 type), for Fe, 0 K, 4d site).", "Measured: ordered moment 1.55 μB (D8_8 (Mn5Si3 type), for Fe, 0 K, 6g site)."], "ground_state": {"method": "r²SCAN", "program": "dft", "energy_above_hull_meV_per_atom": 6, "magnetic_order": "antiferromagnetic"}, "notes_on_the_results": {"notes": ["In the calculated order, spins are parallel out to 2.82 Å, and opposed in 1/3 of the Fe1–Fe2 pairs at 2.88 Å and in 2/3 of the Fe1–Fe1 pairs at 3.88 Å. An element's sites are numbered as they come in the structure. The real crystal's pattern can be another.", "It isn't an altermagnet, since a translation takes one spin's atoms to the other's, which makes the two spins' bands the same at every k-point. Of the orders that were searched, the best altermagnet lies 225 meV per Fe higher. That compares the best order of each sort on the structure and k-points of the search's rougher runs, and so leaves out what each gains by relaxing.", "The remaining notes are on the crystal's structure and ground state.", "In its magnetic order, a distortion strains the crystal by up to 1.2% and shifts atoms by up to 0.09 Å, which is averaged out in the structure that is given."]}}